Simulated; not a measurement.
{"material": "amorphous SnO₂", "defect": "Si in place of Sn", "method": "These results are calculated by density functional theory, in the hybrid HSE06 unless a key names another functional. The film is modelled by 6 periodic cells, with no surface, which were chosen from 8 for a low energy and a wide gap. First the learned potential PET-MAD-S 1.6 quenched them from the melt at about 60 K/ps, with springs to keep hot anions from pairing. r²SCAN then aged each by keeping whichever of over 100 local disturbances lowered it, and r²SCAN+rVV10 relaxed it to zero stress. Plain r²SCAN then relaxed its atoms once more. Each site is a random Sn atom of a cell. The film only relaxes about the defect, and isn't melted or annealed with it, so an impurity that was there during growth may be bonded otherwise. Our plane-wave PAW DFT code relaxed each charge at fixed volume and spin, first in r²SCAN (500 eV) from distorted starts and from the neighbouring charges' structures, and then in HSE06 (450 eV) from the best of those, at the k-point (¼, ¼, ¼), with Γ too for the band edges. Spin–orbit coupling and zero-point motion are left out. Charged cells have Kumagai and Oba's correction, and vertical levels that of Gake et al., both in our own code, with the film's dielectric constants from perturbation theory in r²SCAN, at Γ in one to three of its cells.", "known_error": "In our tests, mostly on vacancies, H and main-group guests in oxides and nitrides, a site's thermodynamic level in HSE06 moved by 0.05 eV in VASP at the same structures (root mean square), by 0.2 in a cell four times as large, and by 0.2 with 60% more starts, which moved a mean of six sites by 0.1. Most hardly moved, and a few by 1 eV or more. Those starts moved HSE06's vertical levels by 0.4 eV, and formation energies in both HSE06 and r²SCAN by 0.2, apart from two sites in Si₃N₄. Where we compared them, HSE06's gaps of such cells lay from about 1.5 eV under measured ones (SiO₂ and AlN) to about 1 over (Nb₂O₅), so whether a level near an edge is in a real film's gap isn't settled.", "check_against_measurements": "In HSE06, eleven vertical levels in amorphous oxides were 0.9 eV from measured absorption, photoemission and detrapping energies (root mean square), which misses our bar of 0.6, though an absorption also has the attraction that these leave out. The error in a change was 1.2 eV, against 2.1 for predicting none. HSE06's thermodynamic levels in two silicate glasses failed against redox potentials in melts: under 80% of pairs were in order, and changes were worse than predicting none. A melt compensates each charge and these cells don't, and the errors follow the defect's charge, by about 1 eV for each unit.", "definitions": "A level is the Fermi level at which two relaxed charges are equal in energy, whatever barrier lies between them. A vertical level keeps the atoms of its first charge, and has no attraction between electron and hole. Each method's edges are its own highest filled and lowest empty levels of the same cell with nothing added. They can be tail states, and they and the film's own traps can lie on the miscoordinated atoms that a fast quench leaves. U is the level at which a charge gains an electron less that at which it loses one. It is given only at sites where every carrier is on or beside the defect, and the spin on the Si changes in both steps with no bond between anions made or broken, so its mean needn't be the difference of the mean levels. A carrier counts as spread if under about half of it lies in a sphere of 15 atoms' volume. So small a cell can't hold a shallow, hydrogen-like state. A state with no unpaired electron is spin-restricted. Each method has its own state of each charge, which is the lowest that it found, except that one with a spread carrier has to be 0.7 eV lower to count, and one with a carrier trapped elsewhere 0.5 eV. Charges that weren't tried can be lower, as the film itself can trap further carriers. A bond is any contact within 0.45 Å of the covalent radii's sum that no third atom bridges at over 80°. Formation energies have the Fermi level at the method's own valence edge, and exchange atoms with Si and grey Sn. They leave out what the glass itself gained, where undoing the defect shows a gain. If the Si held all the change, its formal valence would be the charge plus 4. An atom's spin or share is that in its Voronoi cell.", "charges_tried": ["+1", "0", "−1", "−2"], "site": "5 of 6", "place_angstrom": [8.66, 9.8, 6.38], "bonds_of_the_Sn_that_was_there_in_r2scan": "O at 2.05, O at 2.06, O at 2.06, O at 2.07, O at 2.08, O at 2.15 Å", "the_host_cells_atoms_by_number_of_bonds_in_r2scan": {"O": {"2": 4, "3": 64, "4": 2}, "Sn": {"5": 5, "6": 27, "7": 3}}, "structure_before_relaxing_made_from_the_r2scan_host": {"lattice_angstrom": [[10.999, 0.039, -0.393], [0.041, 11.011, -0.173], [-0.396, -0.174, 11.246]], "positions_angstrom": {"O1": [5.16, 1.58, 5.37], "O2": [10.56, 9.31, 7.0], "O3": [10.29, 1.19, 9.83], "O4": [6.79, 6.01, 6.12], "O5": [5.64, 6.59, 3.9], "O6": [10.06, 11.08, 2.39], "O7": [3.19, 2.37, 7.11], "O8": [4.18, -0.29, 0.01], "O9": [5.4, 4.5, 10.66], "O10": [1.7, 9.64, 9.45], "O11": [12.05, 3.11, 1.48], "O12": [3.47, 4.23, 0.75], "O13": [0.71, -0.47, 5.61], "O14": [5.01, 7.01, 1.04], "O15": [10.18, 3.04, 3.73], "O16": [3.31, -0.36, 6.26], "O17": [2.47, 1.65, 10.65], "O18": [0.28, 3.88, 10.77], "O19": [10.92, 8.22, 2.92], "O20": [6.05, 0.03, 3.62], "O21": [4.63, 1.61, 9.23], "O22": [2.58, 7.55, 3.49], "O23": [3.5, 5.84, 5.89], "O24": [7.61, 5.75, 9.21], "O25": [5.0, 4.12, 6.96], "O26": [7.13, 2.93, 7.79], "O27": [7.72, 1.89, 2.9], "O28": [1.8, 4.01, 5.3], "O29": [8.83, 4.14, 5.63], "O30": [1.65, 6.18, 11.36], "O31": [4.66, 9.42, 1.79], "O32": [8.1, 6.83, 0.45], "O33": [9.49, 3.71, 8.27], "O34": [7.95, 8.96, 8.23], "O35": [3.22, 4.44, 9.3], "O36": [4.24, 3.69, 3.84], "O37": [2.08, 5.08, 2.97], "O38": [7.77, 4.01, 1.56], "O39": [9.13, 8.02, 5.48], "O40": [1.6, 7.79, 5.93], "O41": [6.19, 11.22, 7.11], "O42": [0.93, 4.31, 7.7], "O43": [1.56, 1.57, 4.4], "O44": [6.83, 9.16, 5.61], "O45": [9.15, 0.39, 7.73], "O46": [7.7, 10.98, 0.9], "O47": [7.83, 8.57, 2.98], "O48": [0.97, 6.83, 8.59], "O49": [8.4, 6.04, 3.49], "O50": [4.33, 9.01, 4.5], "O51": [-0.01, 5.86, 5.43], "O52": [10.19, 6.53, 10.22], "O53": [1.21, 0.37, 1.1], "O54": [1.89, 8.91, 0.87], "O55": [4.59, 9.71, 8.84], "O56": [9.59, 6.15, 7.47], "O57": [-0.06, 1.91, 6.45], "O58": [7.27, 0.79, 9.9], "O59": [8.19, 2.99, 10.65], "O60": [1.47, 0.69, 8.34], "O61": [5.68, 2.21, 1.03], "O62": [6.97, 8.93, -0.85], "O63": [1.99, 10.18, 3.09], "O64": [9.65, 8.79, 0.7], "O65": [3.67, 1.5, 2.64], "O66": [10.3, 5.55, 1.67], "O67": [3.43, 7.5, 10.03], "O68": [6.59, 3.73, 4.27], "O69": [8.82, 11.02, 4.71], "O70": [10.29, 9.07, 9.7], "Sn71": [8.4, 3.98, 3.48], "Sn72": [6.51, 10.19, 8.89], "Sn73": [2.29, 9.3, 4.84], "Sn74": [1.85, 6.11, 4.68], "Sn75": [5.34, 10.54, 5.31], "Sn76": [7.97, 4.87, 7.37], "Sn77": [5.09, 8.84, -0.18], "Sn78": [0.31, 9.62, 1.94], "Sn79": [-0.17, 5.15, 9.22], "Sn80": [7.42, 7.38, 4.67], "Sn81": [8.59, 1.99, 8.88], "Sn82": [2.4, 3.07, 3.42], "Sn83": [10.82, 3.91, 5.6], "Sn84": [-0.12, -0.47, 9.06], "Sn85": [3.07, -0.22, 1.71], "Sn86": [10.83, 7.4, 6.47], "Sn87": [3.59, 5.68, 10.91], "Sn88": [5.25, 4.98, 5.13], "Sn89": [5.58, 2.09, 3.35], "Sn90": [7.99, 10.62, 2.82], "Sn91": [7.33, 4.84, 11.03], "Sn92": [1.1, 7.9, 10.33], "Sn93": [2.93, 4.38, 7.31], "Sn94": [3.11, 0.05, 9.41], "Sn95": [8.58, 7.84, 10.12], "Sn96": [4.52, 3.03, -0.44], "Sn97": [9.34, 7.26, 2.1], "Sn98": [-0.47, 0.97, 4.65], "Sn99": [4.43, 7.76, 2.85], "Sn100": [1.85, 1.08, 6.4], "Sn101": [1.06, 2.13, 0.14], "Sn102": [5.31, 2.14, 7.32], "Sn103": [7.63, 1.91, 0.76], "Sn104": [12.01, 5.13, 0.87], "Si105": [8.66, 9.8, 6.38]}}, "gap_in_hse06_ev": 2.3, "gap_in_r2scan_ev": 1.23, "levels": [{"charges": "+1/0", "above_valence_edge_in_hse06_ev": 0.76, "below_conduction_edge_in_hse06_ev": 1.53, "above_valence_edge_in_r2scan_ev": 0.1, "notes_on_hse06": ["Here the spin changes on the atoms beside the Si, and hardly on the Si itself."]}, {"charges": "0/−1", "above_valence_edge_in_hse06_ev": null, "below_conduction_edge_in_hse06_ev": null, "notes_on_hse06": ["Here there is no value, as a carrier is spread over the cell at charge −1."]}, {"charges": "−1/−2", "above_valence_edge_in_hse06_ev": null, "below_conduction_edge_in_hse06_ev": null, "notes_on_hse06": ["Here there is no value, as a carrier is spread over the cell at charge −1 and −2."]}], "vertical_levels": [{"from_charge": "+1", "to_charge": "0", "above_valence_edge_in_hse06_ev": 2.3, "below_conduction_edge_in_hse06_ev": 0.0}], "states_in_hse06": [{"charge": "+1", "unpaired_electrons": 1, "carriers": "on or beside the defect", "lowest_of_the_charges_tried_at_fermi_levels": "below 0.76 eV", "formation_energy_in_r2scan_ev": -1.96, "correction_included_in_hse06_ev": -0.01, "bonds_of_the_added_Si": "O at 1.68, O at 1.69, O at 1.71, O at 1.83, O at 1.83 Å", "atoms_with_most_spin": [{"atom": "O45", "spin": 0.76, "from_the_added_atom_angstrom": 2.6, "bonds": "Sn at 2.07, Sn at 2.15 Å"}, {"atom": "O34", "spin": 0.21, "from_the_added_atom_angstrom": 1.7, "bonds": "Si at 1.68, Sn at 1.98 Å"}], "other_minima": [{"uncorrected_energy_over_this_in_hse06_ev": 0.17, "unpaired_electrons": 1}], "unpaired_electrons_tried_in_either_method": [1], "starts": {"HSE06": 3, "r²SCAN": 14}, "largest_force_ev_per_angstrom": 0.041, "relaxed_positions_of_atoms_that_moved_over_0.15_angstrom": {"O2": [10.36, 9.42, 6.78], "O34": [8.15, 9.74, 7.67], "O41": [6.01, 11.29, 7.1], "O44": [6.97, 9.2, 5.54], "O45": [9.25, 0.68, 7.56], "O62": [7.15, 8.89, -1.14], "O66": [10.48, 5.61, 1.67], "O67": [3.68, 7.46, 9.89], "O69": [8.88, 10.75, 4.86], "O70": [10.08, 8.99, 9.52], "Sn72": [6.57, 10.28, 8.74], "Sn84": [-0.22, -0.5, 8.95], "Sn92": [0.91, 7.91, 10.36], "Sn95": [8.6, 7.71, 10.3], "Sn97": [9.45, 7.22, 2.19], "Sn104": [12.17, 5.13, 0.82], "Si105": [8.68, 9.58, 6.09]}}, {"charge": "0", "unpaired_electrons": 0, "lowest_of_the_charges_tried_at_fermi_levels": "above 0.76 eV", "formation_energy_in_r2scan_ev": -1.86, "bonds_of_the_added_Si": "O at 1.69, O at 1.71, O at 1.76, O at 1.80, O at 1.86 Å", "unpaired_electrons_tried_in_either_method": [0], "starts": {"HSE06": 1, "r²SCAN": 10}, "largest_force_ev_per_angstrom": 0.016, "relaxed_positions_of_atoms_that_moved_over_0.15_angstrom": {"O2": [10.3, 9.39, 6.83], "O6": [10.02, 11.03, 2.56], "O10": [1.52, 9.64, 9.44], "O30": [1.72, 6.27, 11.24], "O32": [8.16, 6.74, 0.56], "O34": [7.95, 9.22, 7.69], "O44": [6.96, 9.21, 5.45], "O45": [9.16, 0.55, 7.7], "O55": [4.69, 9.79, 8.96], "O62": [7.14, 8.9, -1.05], "O66": [10.56, 5.63, 1.67], "O67": [3.78, 7.45, 9.85], "O69": [8.86, 10.74, 4.92], "O70": [10.05, 9.03, 9.55], "Sn72": [6.63, 10.22, 8.73], "Sn84": [-0.27, -0.44, 8.94], "Sn92": [0.85, 7.95, 10.36], "Sn95": [8.57, 7.73, 10.28], "Sn97": [9.46, 7.2, 2.17], "Sn98": [-0.5, 0.88, 4.82], "Sn104": [12.23, 5.15, 0.82], "Si105": [8.63, 9.53, 6.18]}}, {"charge": "−1", "unpaired_electrons": 1, "carriers": "some spread over the cell", "bonds_of_the_added_Si": "O at 1.68, O at 1.71, O at 1.76, O at 1.80, O at 1.86 Å", "atoms_with_most_spin": [{"atom": "Sn77", "spin": 0.07, "from_the_added_atom_angstrom": 6.2, "bonds": "O at 1.97, O at 2.09, O at 2.11, O at 2.16, O at 2.28, O at 2.29 Å"}], "unpaired_electrons_tried_in_either_method": [1], "starts": {"HSE06": 4, "r²SCAN": 10}, "largest_force_ev_per_angstrom": 0.007, "relaxed_positions_of_atoms_that_moved_over_0.15_angstrom": {"O2": [10.31, 9.39, 6.82], "O6": [10.02, 11.03, 2.55], "O34": [7.96, 9.22, 7.68], "O44": [6.96, 9.21, 5.44], "O45": [9.17, 0.54, 7.69], "O62": [7.15, 8.88, -1.08], "O66": [10.53, 5.61, 1.68], "O67": [3.67, 7.49, 9.91], "O69": [8.86, 10.74, 4.91], "O70": [10.11, 9.03, 9.55], "Sn72": [6.63, 10.21, 8.72], "Sn77": [5.2, 8.89, -0.28], "Sn84": [-0.26, -0.44, 8.94], "Sn92": [0.92, 7.94, 10.34], "Sn95": [8.6, 7.74, 10.25], "Sn98": [-0.5, 0.88, 4.81], "Sn104": [12.21, 5.14, 0.82], "Si105": [8.64, 9.53, 6.17]}}, {"charge": "−2", "unpaired_electrons": 0, "carriers": "some spread over the cell", "bonds_of_the_added_Si": "O at 1.68, O at 1.71, O at 1.75, O at 1.80, O at 1.88 Å", "other_minima": [{"uncorrected_energy_over_this_in_hse06_ev": 0.47, "unpaired_electrons": 2}], "unpaired_electrons_tried_in_either_method": [0, 2], "starts": {"HSE06": 2, "r²SCAN": 19}, "largest_force_ev_per_angstrom": 0.014, "relaxed_positions_of_atoms_that_moved_over_0.15_angstrom": {"O2": [10.33, 9.39, 6.81], "O6": [10.03, 11.01, 2.54], "O34": [7.99, 9.23, 7.67], "O44": [6.96, 9.22, 5.44], "O62": [7.19, 8.84, -1.13], "O69": [8.87, 10.75, 4.91], "O70": [10.24, 8.98, 9.54], "Sn72": [6.64, 10.18, 8.72], "Sn77": [5.2, 8.9, -0.28], "Sn84": [-0.23, -0.46, 8.94], "Sn95": [8.67, 7.74, 10.22], "Sn98": [-0.49, 0.89, 4.79], "Si105": [8.66, 9.55, 6.16]}}]}